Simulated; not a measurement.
{"formula": "KTb(C2O4)(SO4)·H2O", "space_group": "P2_1/c", "property": "relaxed structure and formation energy", "method": {"name": "r²SCAN+rVV10", "program": "our DFT code", "known_error": "On molecular and organic crystals with hydrogen in our tests, none with a Hubbard U, it put 14 formation energies 0.1 eV per atom below their measured enthalpies, and made volumes 5% too small, on average. Its competing phases and elements may have used any of our builds. Put on one zero, their energies agreed within 0.13 meV per atom in nine of ten, but about one magnetic run in fifty ended in another state."}, "notes": ["The hull is built from a list of measured and predicted phases of these elements, in the same method. Most of those were relaxed by a learned potential and then loosely by DFT, which in a few left the potential's cell as it was.", "A label such as H1 counts that element's sites, in the structure's order.", "Our list of phases has no other structure of this formula, so none was compared.", "Tb is calculated as trivalent, with its 4f electrons held in the core, so their moment and levels are left out. Its PAW file is pslibrary's, regenerated with an added f projector that was set by agreement with VASP.", "Holding 4f in the core leaves false steps in formation energy from one lanthanide to the next. In our tests against measurement, and relative to La₂O₃, the sesquioxides in plain r²SCAN are bound too weakly by 0.4 eV for each Pr, 0.25 for Nd and 0.1 for Sm, and too strongly by up to 0.1 for Tb to Er and 0.2 for Tm. Gd's and Lu's, with 4f in the valence, are 0.15 and 0.2 too weak on that scale. The steps are smaller in alloys. The energy above the hull mostly cancels these steps. A frozen 4f shell overstates the lanthanides' contraction. In our r²SCAN tests against measured cells, insulators' volumes were typically 2% too large with Pr or Nd and 1 to 2% too small with Dy to Tm, against 0.5% too large with Y, La or Lu. Tb's filled 4f level can really lie above the anions' bands, and narrow the gap greatly. Tb₂O₃'s measured optical gap is 3.8 eV (quoted by Gillen et al., arXiv:1208.0503), while in our test HSE06 gave 5.1 with Tb's 4f shell frozen.", "The gap in r²SCAN+rVV10 is usually too narrow, unless a real 4f level lies inside it."], "values": {"formation_energy_eV_per_atom": -1.933, "energy_above_hull_meV_per_atom": 15, "band_gap_eV": 3.76, "gap_is_direct": true, "least_direct_gap_eV": 3.76, "density_g_per_cm3": 3.61, "volume_Å3_per_atom": 11.49, "magnetic_order_without_4f_moments": "none", "dimensions_of_bonding": 3, "is_polar": false, "nearest_neighbours_Å": {"H–O": 0.98, "C–O": 1.25, "S–O": 1.47, "Tb–O": 2.3, "K–O": 2.72}, "neighbours": {"K": "10 O at 2.72 to 3.47 Å [2 more O at 3.72 to 3.78 Å]", "Tb": "8 O at 2.30 to 2.41 Å", "H1": "1 O at 0.98 Å, facing 1 O at 1.81 Å (O–H···O 157°)", "H2": "1 O at 0.98 Å, facing 1 O at 1.71 Å (O–H···O 168°)", "C1 and C2": "2 O at 1.25 to 1.26 Å (126° apart) and 1 C at 1.53 Å", "S": "4 O (1 at 1.47, 2 at 1.48 and 1 at 1.49 Å)", "O1": "1 S at 1.48 Å and 1 Tb at 2.33 Å", "O2": "2 H at 0.98 Å (105° apart), 1 Tb at 2.35 Å and 1 K at 2.87 Å", "O3 and O8": "1 C at 1.26 Å, 1 Tb at 2.40 Å and 1 K at 2.73 to 2.90 Å", "O4": "1 S at 1.49 Å, 1 Tb at 2.30 Å and 1 K at 2.95 Å", "O5 and O7": "1 C at 1.25 Å, 1 Tb at 2.38 to 2.41 Å and 2 K at 2.88 to 3.13 Å", "O6": "1 S at 1.47 Å and 1 K at 2.72 Å", "O9": "1 S at 1.48 Å, 1 Tb at 2.32 Å and 1 K at 3.47 Å"}, "shortest_distances_of_other_pairs_Å": {"K–C": 3.12, "K–S": 3.7, "K–Tb": 3.87}, "lowest_mixture_of_other_formulas": [{"formula": "Tb2(SO4)3·8H2O", "space_group": "C2/c", "share_of_atoms": 0.285, "formation_energy_eV_per_atom": -1.635, "structure_is_from": "the Materials Project"}, {"formula": "KTb(CO3)2", "space_group": "C2/c", "share_of_atoms": 0.278, "formation_energy_eV_per_atom": -2.372, "structure_is_by_analogy": true}, {"formula": "KTb(SO4)2", "space_group": "P-1", "share_of_atoms": 0.25, "formation_energy_eV_per_atom": -2.334, "structure_is_by_analogy": true}, {"formula": "KHCO3", "space_group": "P-1", "share_of_atoms": 0.083, "formation_energy_eV_per_atom": -1.664, "structure_is_from": "the Materials Project"}, {"formula": "CO2", "space_group": "Pa-3", "share_of_atoms": 0.073, "formation_energy_eV_per_atom": -1.384, "structure_is_from": "the Materials Project"}, {"formula": "C", "share_of_atoms": 0.031}], "energy_above_that_mixture_meV_per_atom": 15}, "measured": ["Measured at 113 K: a = 6.527 Å, b = 8.507 Å, c = 14.591 Å and β = 112.65° (Sun et al., Acta Crystallographica E, 2009; COD 2222245). The relaxed volume is 1.6% smaller. In the measured cell, the relaxed fractional coordinates put every atom but H within 0.07 Å of its measured place, and every H within 0.46 Å. A measured place of H is often rough, above all where it was found with X-rays, which hardly see H and put it too near the atom that it is bonded to.", "Measured: volume 12.00 Å³/atom (173 K, diffraction).", "Measured: volume 11.68 Å³/atom (113 K, diffraction)."], "structure": {"cell": {"a": 6.518, "b": 8.478, "c": 14.454, "beta": 112.97}, "sites": [["K", "4e", 0.037, 0.1506, 0.3021], ["Tb", "4e", 0.3302, 0.2441, 0.5854], ["H", "4e", 0.0334, 0.0373, 0.92], ["H", "4e", 0.2679, 0.0341, 0.9159], ["C", "4e", 0.3659, 0.5337, 0.7327], ["C", "4e", 0.4118, 0.0382, 0.7794], ["S", "4e", 0.2632, 0.6656, 0.0274], ["O", "4e", 0.0541, 0.7431, 0.961], ["O", "4e", 0.1751, 0.0936, 0.9435], ["O", "4e", 0.2171, 0.0512, 0.1705], ["O", "4e", 0.2462, 0.006, 0.5027], ["O", "4e", 0.2636, 0.1284, 0.7236], ["O", "4e", 0.3003, 0.6878, 0.1334], ["O", "4e", 0.3479, 0.6088, 0.8036], ["O", "4e", 0.3943, 0.5533, 0.3449], ["O", "4e", 0.4504, 0.7365, 0.0083]], "relaxed_in": "r²SCAN+rVV10", "before_relaxation": {"source": "a measured one from the Crystallography Open Database", "space_group": "P2_1/c", "cell": {"a": 6.527, "b": 8.507, "c": 14.591, "beta": 112.65}, "sites": [["K", "4e", 0.033, 0.1541, 0.301], ["Tb", "4e", 0.3321, 0.2411, 0.5866], ["H", "4e", 0.047, 0.052, 0.893], ["H", "4e", 0.285, 0.025, 0.937], ["C", "4e", 0.3644, 0.5312, 0.7329], ["C", "4e", 0.4137, 0.0364, 0.7801], ["S", "4e", 0.2594, 0.6647, 0.0245], ["O", "4e", 0.0507, 0.7388, 0.9591], ["O", "4e", 0.1774, 0.093, 0.9456], ["O", "4e", 0.2189, 0.0534, 0.1717], ["O", "4e", 0.246, 0.0053, 0.5015], ["O", "4e", 0.2682, 0.1255, 0.7251], ["O", "4e", 0.2965, 0.6876, 0.1285], ["O", "4e", 0.3477, 0.6083, 0.8016], ["O", "4e", 0.3956, 0.5554, 0.3443], ["O", "4e", 0.4432, 0.7364, 0.004]]}}, "notes_on_the_results": {"notes": ["DFT reaches this structure both by itself and after a learned potential has taken the relaxation's first steps. No distortion of lower symmetry was looked for, except any that an order of spins or orbitals brings, so the crystal may be unstable against one.", "Through its 8 O, Tb shares corners with 3 S. Through its 4 O, S shares corners with 3 Tb. That count leaves out K and C.", "The formation energy is relative to bcc K, hcp Tb (taken without spin, though weak 5d moments would lower that metal by about 20 meV per atom in r²SCAN with 4f frozen), H₂ molecules, graphite, orthorhombic S₈ and O₂ molecules.", "The relaxed crystal is itself among the listed phases, one from the Materials Project, and the Materials Project or the COD lists a sample in its space group.", "No moments survive from a start with parallel spins.", "The band gap is direct, at Γ."]}, "run_times": {"relaxation_and_ground_state": ["The learned potential PET-OMat, first guess at the structure, which DFT may not use (64 atoms): 23 s on 4 vCPUs (AMD EPYC).", "Our DFT code, r²SCAN+rVV10 single point, 3 runs (64 atoms): from 16 s (18 k-points, spin-polarised) to 21 s (48 k-points) on 16 vCPUs (AMD EPYC), summing to 57 s.", "Our DFT code, r²SCAN+rVV10 relaxation, 2 runs (64 atoms): 23 s (12 k-points, 8 steps) and 26 s (18 k-points, 9 steps) on 16 vCPUs (AMD EPYC).", "Our DFT code, r²SCAN+rVV10 single point with band energies, 2 runs (64 atoms, 18 k-points): 13 s (bands at 5 k-points) and 28 s (bands at 42 k-points) on 16 vCPUs (AMD EPYC).", "Together these used 41 vCPU-minutes."]}}